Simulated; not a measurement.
{"step": "Al(N(CH3)2)2(acac)* → Al(N(CH3)2)2* + acac*", "abbreviations": {"acac": "acetylacetonate, C5H7O2"}, "face": "CoAl(110)", "about": "Part of a network of reactions for the thermal atomic layer deposition of CoAl on itself. The slab was cut from the crystal at rev-vdW-DF2's lattice (a = 2.839 Å), and is 6.2 Å thick, with its lowest 50% of atoms held and Al and Co outermost. It's the face that NiAl and RhAl have lowest in rev-vdW-DF2, and its surface energy is 5% above that of CoAl's own lowest, (210), at the middle of the film's range of chemical potentials. In rev-vdW-DF2's tests of this slab with Cl, CO and an adatom, a finer k-mesh than the energies' moved an energy of adsorption by up to 0.02 eV (0.8%), a wider cell (where the site was the same) by 0.006 eV (0.3%), and more held layers by 0.04 eV (1.9%), where the percentages are of those energies' mean size. The clean slab has no moment in rev-vdW-DF2, but r²SCAN+rVV10 has a magnetic state that is 41 meV an atom lower, which isn't used.", "method": "Plane-wave PAW DFT in our DFT code. rev-vdW-DF2 made the structures and vibrations, from starts that learned potentials proposed, and r²SCAN+rVV10, optB88-vdW and RPBE are single points on those structures. optB88-vdW is close kin to rev-vdW-DF2, so their agreement shows little, and RPBE has no dispersion, so it binds large fragments too weakly. A star marks what is adsorbed. Each fragment is alone in its cell on a clean face, where a film that grows is crowded and rough. Energies are electronic, with no zero-point energy unless they say so. The slab is Al56Co56, with its lowest 56 atoms held, in a cell of 1.60 nm² by 25 Å, with a dipole correction. Its k-mesh is 2×2 shifted for structures and 2×2 shifted for energies, which are extrapolated from a Gaussian smearing of 0.2 eV. Each energy had a search for lower electronic states. rev-vdW-DF2's also tested for a magnet, and the other methods have spin only where it found one. Wavenumbers are with the slab held still, so by the reduced mass the stretch of a bond to one of its atoms is too low, by up to about half where that atom is much the lighter. Reactants and products are each at their lowest found, and apart, from runs that aren't among those timed here. Free molecules and solids were relaxed in rev-vdW-DF2 too, in cells and meshes of their own, and each method has one cutoff for them and the slab. Atoms count as bonded within 1.22 times the sum of their covalent radii plus 0.1 Å, and hollows of different stacking aren't told apart.", "search": "The learned potential PET-MAD began 32 scans, and refined the lowest, which it also tried at 24 other places. Another learned potential climbed from 32 copies of the lowest tops. DFT tried 1 of the lowest paths, and a lower one may exist. Moves between sites and conformers are taken to be faster than the step. One calculator jumped between all these structures, which is the likely cause of any warning on its trajectory's energy.", "known_errors": ["Against 15 barriers of small molecules on Ru, Rh, Ir and NiAl, derived from measurements (three are those of functionals that match molecular beams, one of them RPBE), the mean absolute error was 0.41 eV (46% of the mean size) in rev-vdW-DF2, 0.50 (55%) in r²SCAN+rVV10, 0.35 (39%) in optB88-vdW and 0.16 (18%) in RPBE. On average rev-vdW-DF2 put the 7 from the gas 0.56 eV (77%) too low, the 5 splittings on the surface 0.29 eV (31%) too low and the 3 recombinations 0.28 eV (22%) too high. In rev-vdW-DF2, 29 differences between them of over 0.2 eV (0.87 on average) were 58% off, and 86% had the right sign. So rev-vdW-DF2 missed our pass mark (0.2 eV and 25%, with differences under 50% off and 85% right in sign). RPBE met it. Trends between faces are barely tested. No measured case had a halogen, a precursor or a large ligand, or was on Mo or a silicide.", "In all 26 whole reactions that were checked against tabulated enthalpies (of metal halides, carbonyls and RuO₄), all four methods put the way from the gaseous precursor to the film too far uphill, by a mean 1.6 to 1.9 eV a molecule (47% to 57% of the mean size). Their spread doesn't show this error, and how it's shared among the steps is unknown.", "A random 162 steps were searched again on PET-MAD alone, about three times as hard and from another seed. In rev-vdW-DF2 its top was over 0.1 eV lower (about 14% of a typical barrier) in 24, and that much higher in 11. Only 10 of the lower ones were converged saddles that lead to the products, and those were at most 0.5 eV lower.", "As a test of the program alone, VASP made r²SCAN+rVV10 single points on the same structures for 1099 steps of smaller fragments without spin. Its barriers differed from our DFT code's by a mean 0.004 eV (0.6% of their mean size), and by at most 0.03."], "outcome": "The top is a saddle that was converged on DFT's forces, with a negative curvature along its mode. DFT relaxations from its two sides gave the structures before and after it. Those could stop at 0.05 eV/Å, so either may be a shelf and no true minimum.", "top_above_the_reactants_eV": {"rev-vdW-DF2": 0.76, "r²SCAN+rVV10": 0.78, "optB88-vdW": 0.86, "RPBE": 0.68, "range": "0.18 eV, 23% of their mean size (0.10 eV without RPBE)"}, "top_above_the_free_molecule_eV": {"rev-vdW-DF2": -1.83, "r²SCAN+rVV10": -2.21, "optB88-vdW": -1.72, "RPBE": 1.0, "range": "3.21 eV, 190% of their mean size (0.49 eV without RPBE)", "signs": "differ, but only by RPBE's"}, "reaction_energy_eV": {"rev-vdW-DF2": 0.39, "r²SCAN+rVV10": 0.51, "optB88-vdW": 0.51, "RPBE": 0.23, "range": "0.28 eV, 68% of their mean size (0.12 eV without RPBE)", "signs": "agree"}, "rates": {"about": "By transition-state theory, at kT/h over the highest in free energy of the top and the two sides, with no tunnelling, diffusion or count of equivalent paths. Where two fragments meet, a constant is per site, and is to be multiplied by both coverages. The adsorbate's atoms vibrate harmonically on a rigid slab, with imaginary modes and those under 50 cm⁻¹ raised to that, which understates the entropy of what is loosely bound.", "°C": [200, 300, 400], "forward": {"rev-vdW-DF2_zero_point_change_to_the_top_eV": -0.06, "rev-vdW-DF2_prefactor_over_the_top_at_300_°C_per_s": "6.7e+13", "log10_rate_constant_per_s": {"rev-vdW-DF2": [6.2, 7.7, 8.7], "r²SCAN+rVV10": [6.1, 7.5, 8.6], "optB88-vdW": [5.2, 6.8, 7.9], "RPBE": [7.2, 8.4, 9.3], "range": [2.0, 1.6, 1.4], "range_without_RPBE": [1.0, 0.9, 0.8]}}, "backward": {"rev-vdW-DF2_zero_point_change_to_the_top_eV": -0.01, "rev-vdW-DF2_prefactor_over_the_top_at_300_°C_per_s": "1.2e+13", "log10_rate_constant_per_s": {"rev-vdW-DF2": [9.2, 9.9, 10.4], "r²SCAN+rVV10": [10.4, 10.9, 11.2], "optB88-vdW": [9.5, 10.1, 10.6], "RPBE": [8.4, 9.2, 9.8], "range": [2.0, 1.7, 1.4], "range_without_RPBE": [1.2, 1.0, 0.8]}}, "from_the_gas": {"about": "Of an ideal gas that is trapped at every collision, and then either leaves or takes this step, on 15 sites a nm².", "collisions_per_site_and_s_at_10_Pa": [5500.0, 5000.0, 4600.0], "log10_chance_per_collision": {"rev-vdW-DF2": [0.0, 0.0, 0.0], "r²SCAN+rVV10": [0.0, 0.0, 0.0], "optB88-vdW": [0.0, 0.0, 0.0], "RPBE": [-19.0, -17.1, -15.8], "range": [19.0, 17.1, 15.8], "range_without_RPBE": [0.0, 0.0, 0.0]}}}, "in_rev-vdW-DF2": {"apart": {"Al(N(CH3)2)2(acac)*": "Al to 1 Al; C to 1 Co (×2); O to 1 Al (×2); C to 1 Al and 1 Co; N to 1 Co", "Al(N(CH3)2)2*": "Al to 2 Al and 2 Co; N to 1 Al (×2)", "acac*": "C to 1 Co (×2); O to 1 Al and 1 Co (×2); C to 1 Al and 1 Co"}, "along_the_path": {"before": {"eV_against_the_top_on_the_structures_mesh": -0.42, "parting_Al1–O15_Å": 1.88, "bonded": "Al to 1 Al and 2 Co; C to 1 Co (×3); O to 1 Al and 1 Co; O to 1 Al; N to 1 Co"}, "top": {"eV_against_the_top_on_the_structures_mesh": 0.0, "parting_Al1–O15_Å": 2.91, "bonded": "Al to 2 Al and 2 Co; C to 1 Co (×2); O to 2 Al and 1 Co (×2); N to 1 Co"}, "after": {"eV_against_the_top_on_the_structures_mesh": -0.31, "parting_Al1–O15_Å": 3.11, "bonded": "Al to 2 Al and 2 Co; C to 1 Co (×3); O to 2 Al; O to 2 Al and 1 Co; N to 1 Co"}}, "at_the_top": {"bonds_to_the_slab_Å": {"Al1–Co(s)": [2.29, 2.77], "Al1–Al(s)": [2.93, 2.97], "C6–Co(s)": [1.98], "O7–Al(s)": [1.97, 2.2], "O7–Co(s)": [2.03], "C10–Co(s)": [1.99], "O15–Al(s)": [2.04, 2.14], "O15–Co(s)": [2.07], "N20–Co(s)": [2.14]}, "own_bonds_Å": {"C2–C6": 1.5, "C6–O7": 1.39, "C6–C8": 1.45, "C8–C10": 1.43, "C10–C11": 1.5, "C10–O15": 1.39, "Al1–N20": 1.93, "C16–N20": 1.48, "N20–C21": 1.48, "Al1–N29": 1.81, "C25–N29": 1.45, "N29–C30": 1.45}, "bader_charge_e": -1.21, "bader_charges_e": {"Al1": 2.08, "C2": 0.03, "C6": 0.39, "O7": -1.3, "C8": -0.2, "C10": 0.4, "C11": 0.03, "O15": -1.31, "C16": 0.3, "N20": -1.27, "C21": 0.29, "C25": 0.34, "N29": -1.4, "C30": 0.36}, "work_function_eV": {"clean": 5.01, "with_it": 3.97}, "d_band_centre_of_the_bonded_atoms_when_clean_eV": -0.72, "largest_move_of_a_slab_atom_Å": 0.28, "wavenumbers_cm-1": "13i 41 58 68 71 107 119 123 132 136 176 188 204 206 215 221 223 242 247 255 262 270 276 288 298 309 323 361 382 386 396 438 453 486 532 534 623 629 788 806 847 903 925 965 988 1003 1009 1011 1047 1065 1076 1085 1103 1119 1124 1150 1186 1200 1217 1240 1245 1348 1351 1381 1386 1405 1407 1411 1413 1414 1416 1416 1419 1424 1428 1436 1441 1441 1451 1464 2833 2843 2866 2871 2878 2880 2899 2900 2916 2923 2942 2962 2969 2970 2996 3004 3007 3010 3025", "structure_Å": "Al1 0.00 0.00 1.94; C2 -6.18 1.01 2.85; H3 -6.78 0.15 2.51; H4 -5.71 0.77 3.81; H5 -6.86 1.87 3.00; C6 -5.13 1.34 1.83; O7 -4.43 0.25 1.33; C8 -4.39 2.59 1.94; H9 -4.96 3.38 2.45; C10 -2.98 2.83 1.89; C11 -2.31 3.76 2.86; H12 -2.13 3.24 3.81; H13 -2.95 4.64 3.06; H14 -1.35 4.13 2.45; O15 -2.20 1.81 1.37; C16 1.42 2.38 2.90; H17 2.31 3.01 2.73; H18 1.30 2.25 3.99; H19 0.55 2.92 2.52; N20 1.57 1.08 2.22; C21 2.71 0.39 2.87; H22 2.85 -0.63 2.46; H23 2.55 0.31 3.96; H24 3.65 0.95 2.71; C25 -2.04 -1.24 3.53; H26 -1.93 -2.16 4.14; H27 -2.87 -0.65 3.97; H28 -2.35 -1.54 2.51; N29 -0.81 -0.47 3.49; C30 -0.37 -0.12 4.83; H31 -0.22 -1.02 5.45; H32 0.57 0.44 4.81; H33 -1.13 0.51 5.35; Al(s) -0.65 2.07 -0.08; Al(s) 1.67 -1.27 -0.10; Co(s) 1.65 1.23 0.09; Co(s) -0.61 -0.43 -0.22; Co(s) -5.36 1.30 -0.13; Al(s) -5.29 -1.27 -0.01; Al(s) -2.86 0.33 0.14; Co(s) -3.05 3.01 -0.08"}}, "notes": ["Whatever has over nine atoms other than H is in a wider cell than the rest. Each energy is taken against its own cell's clean slab.", "In RPBE the reactant lies above the free molecule at this structure, so that method's rates here mean little.", "No barrier was sought between the gas and its adsorbed state."], "run_times": ["a search for a fragment's poses with the learned potential PET-MAD (145 atoms): 1,100 s on 16 vCPUs (AMD EPYC).", "a search for a step's saddles with the learned potential PET-MAD (145 atoms): 1,832 s on 16 vCPUs (AMD EPYC).", "rev-vdW-DF2 search for a saddle and its ends in our DFT code, with the learned potential PET-MAD choosing the steps (145 atoms): 868 s on 16 vCPUs (AMD EPYC).", "rev-vdW-DF2 relaxation of a slab in our DFT code (112 atoms): 90 s on 16 vCPUs (AMD EPYC).", "rev-vdW-DF2 single point on a slab in our DFT code, with a search for lower electronic states, 3 runs (112 to 145 atoms): 39 to 1,546 s each on 16 vCPUs (AMD EPYC).", "r²SCAN+rVV10 single point on a slab in our DFT code, with a search for lower electronic states, 2 runs (112 to 145 atoms): 179 to 229 s each on 16 vCPUs (AMD EPYC).", "optB88-vdW single point on a slab in our DFT code, with a search for lower electronic states, 2 runs (112 to 145 atoms): 59 to 229 s each on 16 vCPUs (AMD EPYC, Intel Xeon).", "RPBE single point on a slab in our DFT code, with a search for lower electronic states, 2 runs (112 to 145 atoms): 37 to 46 s each on 16 vCPUs (AMD EPYC).", "searches for saddles and their ends with a learned potential, and not DFT (145 atoms): 14 s on one shared H100.", "rev-vdW-DF2 force constants of an adsorbate by finite differences in our DFT code, 6 runs (145 atoms): 917 to 2,183 s each on 16 vCPUs (AMD EPYC, Intel Xeon)."]}